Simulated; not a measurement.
{"formula": "Gd2ThMg", "space_group": "P4/mmm", "property": "Bader charges", "method": {"name": "r²SCAN, with Bader's analysis of the density", "program": "our DFT code", "known_error": "In our tests on over 100 crystals, our DFT code's and VASP's mean charges of an element differed by 0.01 e in the median, and by about 0.3 e at most, in perchlorates, where our DFT code's match a calculation with all the electrons."}, "notes": ["A Bader charge is not an oxidation state: in a salt it's usually smaller, and in an alloy it also counts how the atoms share the space.", "Our own script averages the atoms' charges, and gives any maximum of the density on a bond between two like atoms of a non-metal or metalloid to those atoms.", "Electrons between the atoms, as in an electride, count as an atom's unless the density has a maximum there.", "The values leave out spin–orbit coupling.", "The remaining notes are on the crystal's structure and ground state.", "r²SCAN can choose the wrong magnetic order in a metal."], "caution": "The crystal's structure or ground state is in some doubt; see the notes after the results.", "structure": {"cell": {"a": 3.61, "c": 9.227}, "sites": [["Gd", "2g", 0, 0, 0.2617], ["Th", "1c", 0.5, 0.5, 0], ["Mg", "1d", 0.5, 0.5, 0.5]], "relaxed_in": "r²SCAN", "starting_structure": "a calculated one from the Alexandria database"}, "values": {"mean_charges_e": {"Gd": 0.57, "Th": -0.68, "Mg": -0.46}, "mean_basin_volumes_Å3": {"Gd": 26.6, "Th": 39.4, "Mg": 27.6}}, "ground_state": {"method": "r²SCAN", "program": "our DFT code", "energy_above_hull_meV_per_atom": 18, "magnetic_order": "antiferromagnetic"}, "notes_on_the_results": {"notes": ["The remaining notes are on the crystal's structure and ground state.", "In its magnetic order, a distortion strains the crystal by up to 0.3%, which is averaged out in the structure that is given."]}, "run_times": {"this_property": ["Our DFT code, r²SCAN single point with Bader charges (8 atoms, 1,024 k-points, spin-polarised): 1.9 min on 16 vCPUs (Intel Xeon)."]}}